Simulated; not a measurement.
{"formula": "CaMnO2", "space_group": "Fd-3m", "property": "band gap and magnetic moments under pressure", "method": {"name": "r²SCAN+U (U = 1.7 eV on Mn), from cells of slightly less and more volume with the shape and atoms relaxed, at 0 K", "program": "dft", "known_error": "In our tests of r²SCAN on nine mostly stiff crystals without moments, the gap's dE/d ln V was on average 1.0 eV from the measured one and its dE/dP 7 meV per GPa, though a soft crystal's error per GPa can be many times that, and those tests say nothing of a magnet's slopes."}, "notes": ["The remaining notes are on the crystal's structure and ground state.", "In our tests on oxides of divalent Mn or Ni, the gap in r²SCAN with a U was mostly too narrow, by up to 1.8 eV.", "r²SCAN+U can choose the wrong magnetic order, or give one to a crystal that really has none."], "caution": "Some of these results are doubtful; see the notes after them.", "structure": {"origin_choice": 2, "cell": {"a": 9.235}, "sites": [["Ca", "16c", 0, 0, 0], ["Mn", "16d", 0.5, 0.5, 0.5], ["O", "32e", 0.2543, 0.2543, 0.2543]], "relaxed_in": "r²SCAN+U (U = 1.7 eV on Mn)", "starting_structure": "a calculated one from the Materials Project"}, "values": {"gap_slope_with_pressure_meV_per_GPa": null, "gap_slope_with_log_volume_eV": null, "least_direct_gap_slope_with_log_volume_eV": null, "log_moment_slope_with_log_volume": 0.08, "hydrostatic_bulk_modulus_GPa": 135}, "ground_state": {"method": "r²SCAN+U", "program": "dft", "energy_above_hull_meV_per_atom": 24, "band_gap_eV": 3.06, "magnetic_order": "antiferromagnetic"}, "notes_on_the_results": {"notes": ["With 2% less and more volume (steps of 0.02 in ln V), and the shape and atoms relaxed, in the same magnetic order, the pressure changes by +2.81 and −2.58 GPa, which is a bulk modulus of 135 GPa.", "The r²SCAN+U gap changes by +54 meV when squeezed and by −64 meV when stretched. Those make no single slope. The squeezed side alone gives a dE/d ln V of −2.69 eV and the stretched side −3.22, and neither counts as a result.", "The least direct gap changes by +58 meV when squeezed and by −68 meV when stretched. Those make no single slope. The squeezed side alone gives a dE/d ln V of −2.90 eV and the stretched side −3.42, and neither counts as a result.", "The integral of the spin density's size, which is 1.21 μB per atom, changes by −0.17% when squeezed and by +0.16% when stretched, so d ln m/d ln V is 0.08."]}, "run_times": {"this_property": ["r²SCAN+U relaxation in a fixed cell, 5 runs (32 atoms, 96 k-points, spin-polarised): from 26 s (1 step) to 78 s (4 steps) on 16 vCPUs, summing to 4.7 min.", "r²SCAN+U single point with band energies, 3 runs (32 atoms, 96 k-points, bands at 16 k-points, spin-polarised): 20 s to 1.8 min each on 16 vCPUs, summing to 3.4 min.", "Together these used 2.2 vCPU-hours."]}}